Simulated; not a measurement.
{"formula": "NaFe3Br9", "space_group": "Cc", "property": "magnetic ground state among collinear orders", "method": {"name": "r²SCAN+U+rVV10 (U = 2.5 eV on Fe)", "program": "dft", "known_error": "On oxides and halides with a U in our tests, it told rightly whether a magnet has a net moment or is an antiferromagnet in 158 of 184, missed measured ordered moments by 0.3 μB on average, and gave an order to 10 of 11 that really have none. Its competing phases and elements may have used any of our builds. Put on one zero, their energies agreed within 0.13 meV per atom in nine of ten, but about one magnetic run in fifty ended in another state."}, "notes": ["The moments are spins alone, and a site's is that within a sphere whose radius is about 0.4 of its atom's shortest bond.", "A label such as Fe1 counts that element's sites, in the structure's order.", "In our tests on five chlorides and bromides, the gap in r²SCAN with a U was up to 1.5 eV too narrow."], "caution": "Some of these results are doubtful; see the notes after them.", "structure": {"cell": {"a": 18.211, "b": 9.562, "c": 13.49, "beta": 133.69}, "sites": [["Na", "4a", 0, 0.1832, 0], ["Fe", "4a", 0.0965, 0.4301, 0.7803], ["Fe", "4a", 0.2129, 0.1125, 0.7371], ["Fe", "4a", 0.3225, 0.4033, 0.6511], ["Br", "4a", -0.011, 0.2907, 0.7736], ["Br", "4a", 0.0215, 0.5097, 0.5652], ["Br", "4a", 0.0473, 0.1273, 0.5246], ["Br", "4a", 0.1433, 0.3704, 0.4162], ["Br", "4a", 0.2522, 0.2961, 0.8948], ["Br", "4a", 0.2368, 0.1026, 0.3321], ["Br", "4a", 0.3003, 0.4116, 0.2461], ["Br", "4a", 0.3301, 0.1451, 0.7142], ["Br", "4a", 0.4546, 0.4039, 0.6556]], "relaxed_in": "r²SCAN+U+rVV10 (U = 2.5 eV on Fe)", "starting_structure": "a calculated one from the Alexandria database"}, "values": {"magnetic_order": "antiferromagnetic", "kind_of_order_is_decided_in_this_method": true, "net_moment_μB_per_formula_unit": 0.0, "site_moments_μB": {"Fe1": [3.86, -3.86], "Fe2": [3.84, -3.84], "Fe3": [3.47, -3.47], "Br1": [0.15, -0.15], "Br2": [0.15, -0.15], "Br3": [0.15, -0.15], "Br4": [0.1, -0.1], "Br6": [0.17, -0.17], "Br7": [0.05, -0.05], "Br8": [0.1, -0.1], "Br9": [0.05, -0.05]}, "list_of_orders": [{"order": "the ground state's order (spins opposed in all of the Fe1–Fe3 pairs at 3.93 Å, all of the Fe1–Fe2 pairs at 3.94 Å and none at 5.66 Å)", "energy_meV_per_magnetic_atom": -31}, {"order": "spins opposed in all of the Fe1–Fe3 pairs at 3.93 Å, all of the Fe1–Fe2 pairs at 3.94 Å and all at 5.66 Å", "energy_meV_per_magnetic_atom": -30}, {"order": "spins opposed in none of the Fe1–Fe3 pairs at 3.93 Å, all of the Fe1–Fe2 pairs at 3.94 Å and none at 5.66 Å", "energy_meV_per_magnetic_atom": -26}, {"order": "parallel spins", "energy_meV_per_magnetic_atom": 0}]}, "ground_state": {"method": "r²SCAN+U+rVV10", "program": "dft", "energy_above_hull_meV_per_atom": 97}, "notes_on_the_results": {"notes": ["By their coarse meshes of k-points, the list's energies can be several meV off.", "The crystal's relaxation moved far from the starting structure.", "Spins are opposed in all of the Fe1–Fe2 pairs at 3.97 Å and in all of the Fe1–Fe3 pairs at 4.01 Å. The spins form alternating (010) layers, 1.7 to 3.0 Å apart.", "This is the lowest state found from 35 collinear starts. The list's distances and energies, per Fe, are from rougher runs with fewer k-points, on the structure relaxed from parallel spins. With the two compared states relaxed and with the full k-points, this state lies 35 meV per Fe below parallel spins. The list leaves out further states, from −25 up.", "The electrons with a U may settle in several states, and this is the lowest that a search found in this cell."]}}